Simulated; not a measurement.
{"film": "amorphous In–Ga–Zn oxide (In:Ga:Zn = 2:1:2)", "defect": "one added H", "method": "Plane-wave PAW DFT in VASP 6.6.1, with the potentials In_d, Ga_d_GW, Zn, O and H, at 450 eV, in a periodic amorphous cell of about 72 metal atoms, made self-consistent at the one k-point (¼, ¼, ¼). Each run begins with a rough one in PBEsol, which in a charged cell gives a BRMIX warning, as it starts from neutral atoms. Every run is a single point at a structure that r²SCAN relaxed in our DFT code, in a cell that a learned potential had quenched. A defect's structure is a minimum from a search about one site. It needn't be the lowest there, nor its charge the stable one. The cell has one defect for about 100 O, and a uniform background cancels any charge. Its O are matched to the perfect film's by the least movement, which also names any vacant site, and a distance from the defect is from the nearest of that site and its H. r²SCAN and LAK are meta-GGAs, and HSE06 is a screened hybrid. A shift is a core electron's binding energy, as XPS sees it, less its element's mean in the perfect cell. An initial-state shift has no hole, and is that of the depth of r²SCAN's 1s level, for the metals too. A shift with the hole comes from the cost in total energy of taking an electron from one atom's O 1s, In 3d, Ga 2p or Zn 2p shell and out of the cell, while the valence electrons relax, without spin, and the atoms and the other core electrons are held. That cost less the 1s level's depth is set against its mean over eight O, or two atoms of that metal, drawn at random from the perfect cell, and the difference is added to the initial-state shift. A defect's cell is aligned with the perfect one on the levels of the half of the atoms that lie furthest from the defect. The atoms described are any hydroxyl's O, the nearest metal to any H on metal and, where electrons are trapped, the nearby metal or pair of metals whose spheres gain most s electrons in r²SCAN. Beside an H, those must also match the metals that hold the electrons in our DFT code. If that leaves no O or no metal, the most changed one is added, which is that within 4 Å whose 1s level the defect moves most, up or down. In, Ga and Zn count as bonded to O within 2.65, 2.35 and 2.5 Å, and to H within 2.45, 2.2 and 2.25, and H to O within 1.3.", "film's_making": "The film is modelled by 7 cubic, periodic and stoichiometric cells of 161 atoms, with no surface and no hydrogen of their own. A learned potential cooled each from a melt, at 10 K/ps from 1,900 to 700 K, at no pressure. 1 more of this film's cells was dropped for beginning to crystallise. r²SCAN relaxed the cells to zero pressure, though a cube keeps a shear stress of about 1 GPa, and aged them: it put a vacancy (neutral, and +2) or a proton at each O, or a hydride beside each metal atom, relaxed, undid that and relaxed again, and kept any form that was over 0.04 eV lower with no O–O or metal–metal bond. A wider search can still find lower ones. A sputtered or ALD film isn't made so, and its structure may differ.", "known_errors": "An initial-state shift can have the wrong sign beside a defect: in our first 450 or so defects, r²SCAN's hole added 0.4 to 1.0 eV at a hydroxyl, and took 0.3 to 1.0 eV from a metal with trapped electrons, 0.2 ± 0.1 from a hydride's metal and 0.1 ± 0.2 from an O beside a vacancy. Beside a charged defect that was alone, with no free carriers, the shifts would be roughly 0.2 eV higher for each positive charge and lower for each negative one, which can be 100% of them, and that isn't added. The few drawn atoms leave the zero of the shifts with a hole unsure by about 0.04 eV, or 8% of a shift of 0.5 eV. In five defects' cells, a cutoff of 600 eV or four k-points moved r²SCAN's shifts by at most 0.01 eV, or 2% of their mean size. Between gases, such shifts were within about 5% of those of PySCF with all electrons, though each metal had only two or three gases. No larger cell was tried, and no second code has repeated a film.", "lab_check": "Against hydroxyls' measured O 1s shifts in eight crystalline hydroxides and oxyhydroxides, r²SCAN's were 14% (0.16 eV) off on average, mostly too small, which passes our bar of 25%. LAK's and HSE06's were 12% off. In amorphous InGaZnO₄, ZnGa₂O₄ and ZnAl₂O₄, seven separations of O 1s from a metal's line, less the same in that metal's own oxide, were 92% (0.23 eV) off in r²SCAN, which misses that bar, though the sources themselves scatter by 0.1 to 0.3 eV. The shifts of metal–metal bonds in GaSe and InSe had the right sign and were 33% too small, but are too few for a test. No shift at a vacancy or a hydride was checked.", "series": "XPS shifts: added H atoms in amorphous In–Ga–Zn oxide (In:Ga:Zn = 2:1:2)", "cell": {"name": "cell 6, site 87", "atoms_with_no_defect": "In28 Ga14 Zn28 O91", "side_Å": 12.82, "film's_density_g/cm³": 6.03}, "charge": "+1", "hydrogen_is": "a hydroxyl", "atoms_within_4_Å_of_the_defect_or_described_below,_by_their_numbers_in_this_cell,_xyz_in_Å": "H 161: 0.00 0.00 0.00; O 79: 0.88 -0.12 0.44; O 87: -1.25 0.60 -1.12; Zn 55: 2.27 1.12 -0.11; In 3: 1.28 -1.89 1.41; Zn 46: -1.72 2.11 0.01; In 0: 0.12 0.77 -2.65; O 139: -1.95 -1.31 2.02; O 89: 2.07 1.64 -2.01; O 138: 1.45 -0.93 -2.86; O 76: -2.59 1.60 1.75; In 14: -2.32 -2.61 0.53; O 143: -0.31 -3.43 1.15; O 151: 2.24 2.80 0.82; O 153: -0.58 3.65 0.13; In 12: -3.36 0.29 -1.56; O 88: 2.69 -2.61 -0.09; O 109: 0.13 2.51 2.88; Ga 34: -1.46 1.68 3.17; Ga 33: 0.73 3.52 1.46; O 94: -3.77 -1.14 -0.05; O 100: 0.58 -2.13 3.32", "about_this_form": ["The film doesn't go back once this defect is undone, so its changes include a lasting rearrangement."], "atoms": [{"line": "O 1s of atom 79", "is": "a hydroxyl's O", "neighbours_(and_how_many_O_each_metal_has)": "Zn at 1.94 Å (4 O), In at 2.06 Å (5 O); H at 0.987 Å", "from_the_defect_Å": 0.99, "in_the_perfect_film": "Zn at 1.93 Å (4 O), In at 2.04 Å (5 O), In at 2.20 Å (6 O)", "moved_from_there_Å": 0.43, "initial-state_shift_in_r²SCAN_eV": 0.72, "of_which_the_change_from_the_perfect_film_eV": 0.88, "shift_with_the_hole_eV": {"r²SCAN": 1.49, "LAK": 1.64, "HSE06": 1.53}}, {"line": "In 3d of atom 3", "is": "the most changed metal within 4 Å", "neighbours": "O at 2.04, 2.06, 2.18, 2.19 and 2.22 Å; nearest metal Zn at 3.12 Å", "from_the_defect_Å": 2.68, "in_the_perfect_film": "O at 2.04, 2.06, 2.14, 2.18 and 2.20 Å; nearest metal Zn at 3.02 Å", "moved_from_there_Å": 0.23, "initial-state_shift_in_r²SCAN_eV": 0.37, "of_which_the_change_from_the_perfect_film_eV": 0.36, "shift_with_the_hole_eV": {"r²SCAN": 0.42, "LAK": 0.4, "HSE06": 0.46}}], "other_atoms_within_4_Å": {"columns": "the atom (and its neighbours), its distance from the defect in Å, its initial-state shift in r²SCAN, and the change in that from the perfect film, in eV", "rows": ["O 87 (In2Zn, was In3Zn) 1.78 0.09 -0.32", "Zn 55 (4 O) 2.53 -0.09 -0.13", "Zn 46 (4 O) 2.72 0.12 -0.05", "In 0 (5 O) 2.76 0.21 -0.02", "O 139 (In2Zn, was In2GaZn) 3.10 -0.61 -0.38", "O 89 (In2Zn2) 3.32 0.30 0.06", "O 138 (In3Zn) 3.34 0.09 0.01", "O 76 (In2GaZn) 3.51 0.23 0.70", "In 14 (5 O, was 6 O) 3.53 0.11 -0.17", "O 143 (In3Zn) 3.63 0.64 0.12", "O 151 (InGaZn) 3.68 -0.31 -0.05", "O 153 (InGaZn2) 3.70 0.36 -0.06", "In 12 (6 O) 3.72 -0.19 0.12", "O 88 (In2GaZn) 3.75 0.79 0.11", "O 109 (Ga2Zn) 3.82 0.10 0.24", "Ga 34 (4 O, was 5 O) 3.87 0.17 0.21", "Ga 33 (4 O) 3.88 -0.15 -0.06", "O 94 (In3) 3.94 -0.52 0.06", "O 100 (InZn3) 3.99 -0.14 0.00"]}, "initial-state_shifts_in_r²SCAN_of_the_cell's_90_O_other_than_a_hydroxyl's": {"mean_change_from_the_perfect_film_of_the_12_within_4_Å_eV": 0.04, "greatest_eV": {"here": 0.8, "at_the_same_sites_in_the_perfect_film": 0.73}, "number_over_+0.8_eV": {"here": 0, "at_the_same_sites_in_the_perfect_film": 0}}, "rough_addition_to_the_shifts_beside_the_defect_if_it_were_alone,_with_no_background_or_free_carriers,_as_a_point_charge_in_the_film's_calculated_static_permittivity_eV": 0.2, "mean_seconds_for_one_hole_on_16_vCPUs,_with_the_last_two_starting_from_r²SCAN's_orbitals": {"the start in PBEsol": 218, "r²SCAN": 344, "LAK": 468, "HSE06": 2326}, "run_times": ["r²SCAN ground state, with core levels and field gradients, in VASP, 2 runs (161 to 162 atoms): 481 to 597 s each on 16 vCPUs (AMD EPYC, Intel Xeon).", "single points with a core hole in r²SCAN, then LAK, then HSE06, in VASP, 2 runs (162 atoms): 2,976 to 3,738 s each on 16 vCPUs (AMD EPYC, Intel Xeon).", "LAK ground state, with core levels and field gradients, in VASP (162 atoms): 805 s on 16 vCPUs (AMD EPYC).", "HSE06 ground state, with core levels and field gradients, in VASP (162 atoms): 4,267 s on 16 vCPUs (AMD EPYC)."]}